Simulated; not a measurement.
{"formula": "Hf6Co7Al16", "space_group": "Fm-3m", "property": "electron–phonon coupling and superconductivity", "method": {"name": "An attempt at harmonic phonons and their coupling to the electrons by linear response in r²SCAN, without spin–orbit coupling", "program": "dft", "known_error": "In our tests, several metals that have been made had an imaginary phonon in PBEsol, and of the 48 that didn't, three had one in r²SCAN."}, "notes": ["The run wasn't on the structure given, but on the one to which it relaxes again in r²SCAN without moments.", "The remaining notes are on the crystal's structure and ground state.", "r²SCAN can give a metal moments that are too large, or that the real one lacks, and can choose the wrong order."], "structure": {"cell": {"a": 11.923}, "sites": [["Hf", "24e", 0.3039, 0, 0], ["Co", "4a", 0, 0, 0], ["Co", "24d", 0, 0.25, 0.25], ["Al", "32f", 0.1183, 0.1183, 0.1183], ["Al", "32f", 0.3337, 0.3337, 0.3337]], "relaxed_in": "r²SCAN", "starting_structure": "a calculated one from the Materials Project"}, "values": {"electron_phonon_coupling_lambda": null, "superconducting_temperature_K": null}, "ground_state": {"method": "r²SCAN", "program": "dft", "energy_above_hull_meV_per_atom": 0, "magnetic_order": "ferrimagnetic"}, "notes_on_the_results": {"notes": ["No value is given. The ground state has moments, which a run in PBEsol didn't keep, and this calculation is of the crystal without them.", "In r²SCAN it has an imaginary harmonic phonon, of 6.8i meV at q = (1, 0, 0) in the reciprocal axes of the cell that is given. The crystal may distort, or be held by its atoms' own motion, or the functional may be wrong. In that phonon, Hf has 47% of the atoms' mean square displacement, Al 27% and Co 26%. Of the mean square motion between Hf and its nearest neighbours (Al and Co), 23% is along the bonds and the rest across them."]}, "run_times": {"this_property": ["r²SCAN single point (29 atoms, 3×3×3 k-mesh): 18 s on 4 vCPUs (Intel Xeon).", "r²SCAN single point (29 atoms, 6×6×6 k-mesh): 10 s on 16 vCPUs (Intel Xeon).", "r²SCAN relaxation (29 atoms, 5×5×5 k-mesh, 5 steps): 14 s on 16 vCPUs (Intel Xeon).", "r²SCAN DFPT electron–phonon coupling with its ground state, Boltzmann resistivity and Eliashberg equations, stopped early after an imaginary phonon (29 atoms, 108 k-points, 4-point q-mesh): 9.5 min on 60 vCPUs (Intel Xeon).", "Together these used 9.7 vCPU-hours."]}}